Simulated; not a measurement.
{"material": "amorphous Nb₅₅Hf₄₅ oxide", "nominal_atomic_percent": {"Hf": 13.74, "Nb": 16.79, "O": 69.47}, "how_its_cells_were_made": "The learned potential PET-MAD-S 1.6 cooled 6 melts of about 99 atoms (starting temperature 3900 to 4400 K) at 85 to 97 K/ps, with its pressure corrected to DFT's, to 45% of their starting temperature, and then to 300 K in a few ps. VASP, in r²SCAN+rVV10 without spin, then relaxed each glass's atoms and volume at 0 K. Springs kept the hot anions from pairing. So fast a quench leaves more disorder than a real glass has, and the composition may really crystallise or unmix.", "cells": 6, "density": {"method": "The volume that VASP's r²SCAN+rVV10 gave after the learned potential's quench.", "known_error": "It was 4% from the measured density (root mean square) in 45 oxide glasses and dense films.", "g_per_cm3": 6.23}, "thermal_conductivity": {"method": "Calculated by the harmonic theory of Allen and Feldman, in r²SCAN+rVV10 without spin, by our plane-wave PAW DFT code. That relaxed each cell's atoms again at its volume, to 0.003 eV/Å, and found its force constants by perturbation theory, at 500 eV and Γ. They were interpolated to 4×4×4 wavevectors, with the long-ranged forces of the Born charges. A mode's diffusivity sums its couplings to the others by the heat flux, and we gave that sum's delta function a Gaussian's standard deviation of 1.1 to 1.2 meV, which is four spacings of the lower half of the modes. The modes have Bose–Einstein statistics, and the structure is frozen at every temperature. Anharmonicity, the long free paths of sound waves, any electrons' heat and a film's interfaces are left out.", "known_error": "It usually reads low, and it failed its check on films. For about 55 bulk oxide glasses at room temperature, it gave a median 0.8 of the measured value, and 0.65 to 1.1 for eight in ten. About a quarter of those were measured as diffusivities, which we multiplied by our own heat capacities. For 19 oxide and nitride films the median was 0.8 too, but that range was 0.5 to 1.6, and it predicted the changes between one laboratory's films no better than assuming none. In–Zn and In–Ga–Zn oxides read 0.45 to 0.75, and no oxide of Hf or Zr could be checked. Other temperatures are nearly unchecked, and the cold values can be much lower still, as Si₃N₄'s was at 100 K.", "numerical_tests": "In tests on three to fourteen oxide cells each, other k-points, a higher cutoff or HSE06 moved the value at 300 K by under 2%. Twice the atoms moved Al₂O₃'s by 2%, and SiO₂'s by −1 ± 8%. VASP's force constants, with our own sum, agreed within 3% in two cells.", "cautions": ["Some of these results are doubtful; see the notes after them."], "at_300_k_w_per_m_k": 0.72, "its_standard_error_over_the_cells": 0.03, "by_cell_at_300_k_w_per_m_k": {"1": 0.681, "2": 0.74, "3": 0.689, "4": 0.838, "5": 0.681, "6": 0.694}, "thermal_diffusivity_at_300_k_mm2_per_s": 0.319, "by_temperature_w_per_m_k": {"100 K": 0.356, "150 K": 0.49, "200 K": 0.59, "250 K": 0.665, "300 K": 0.72, "400 K": 0.792, "500 K": 0.833, "600 K": 0.859}, "notes_on_the_results": {"cautions": ["In cell 4, the Bragg reflections are near or over our limit for a glass, so there may be some crystalline order.", "In cells 3 and 4, some interpolated modes away from Γ are imaginary, and are left out."]}}, "minimum_thermal_conductivity": {"method": "Cahill and Pohl's formula, for comparison, with the speeds of sound from Voigt's averages of VASP's r²SCAN+rVV10 elastic constants. For those a learned potential proposed how the ions follow a strain.", "known_error": "For about 75 oxides and nitrides, the value at 300 K was a median 1.0 times the measured one, and 0.7 to 1.6 for eight in ten. Such cells' Young's moduli average about a fifth under the measured ones, so the speeds are probably a tenth low.", "longitudinal_and_transverse_speeds_km_per_s": [4.49, 2.44], "at_300_k_w_per_m_k": 0.84, "at_high_temperature_w_per_m_k": 0.91}, "thermodynamics": {"method": "Our harmonic sums over the same r²SCAN+rVV10 modes of our DFT code, at constant volume.", "known_error": "They weren't checked against measurements. They leave out anharmonicity, expansion, the glass transition and the configurational entropy.", "heat_capacity_j_per_g_k": {"100 K": 0.151, "150 K": 0.226, "200 K": 0.285, "250 K": 0.329, "300 K": 0.362, "400 K": 0.405, "500 K": 0.43, "600 K": 0.445}, "vibrational_entropy_at_300_k_j_per_k_and_mole_of_atoms": 19.7, "zero_point_energy_mev_per_atom": 70.5}, "vibrations": {"method": "Our sums over the same harmonic r²SCAN+rVV10 modes and Allen–Feldman diffusivities of our DFT code, with the cells pooled. A participation ratio is 1 where all atoms share a mode's energy equally.", "known_error": "They weren't checked against measurements. In four cells of various glasses, VASP's wavenumbers agreed within about 5 cm⁻¹ (root mean square). So small a cell describes the lowest band poorly, and overstates a localised mode's participation ratio.", "columns": ["per cent of the modes", "their mean diffusivity in mm²/s", "per cent of the conductivity at 300 K", "their mean participation ratio at Γ", "per cent of the infrared intensity at Γ, by the Born charges of every cell"], "by_wavenumber_per_cm": {"0 to 50": [2.0, 0.808, 6.9, 0.23, 0.1], "50 to 100": [7.5, 0.466, 14.4, 0.25, 0.6], "100 to 150": [8.8, 0.371, 13.3, 0.32, 1.4], "150 to 200": [9.1, 0.318, 11.5, 0.38, 3.0], "200 to 250": [8.7, 0.28, 9.3, 0.4, 4.5], "250 to 300": [7.8, 0.269, 7.6, 0.38, 7.6], "300 to 350": [7.3, 0.28, 7.0, 0.37, 7.8], "350 to 400": [6.8, 0.269, 5.9, 0.36, 9.1], "400 to 450": [6.8, 0.246, 5.0, 0.33, 10.0], "450 to 500": [6.0, 0.243, 4.1, 0.29, 9.5], "500 to 550": [5.2, 0.24, 3.2, 0.25, 8.8], "550 to 600": [4.4, 0.275, 2.8, 0.24, 8.8], "600 to 650": [4.7, 0.272, 2.7, 0.23, 9.5], "650 to 700": [3.7, 0.289, 2.0, 0.25, 6.4], "700 to 750": [2.5, 0.314, 1.3, 0.25, 5.2], "750 to 800": [2.3, 0.307, 1.0, 0.22, 2.2], "800 to 850": [2.5, 0.277, 0.9, 0.19, 1.9], "850 to 900": [2.1, 0.228, 0.5, 0.14, 2.2], "900 to 950": [1.4, 0.166, 0.2, 0.09, 1.0], "950 to 1000": [0.5, 0.069, 0.0, 0.07, 0.2]}}, "dielectric_response": {"method": "Perturbation theory in r²SCAN+rVV10 by our DFT code, on a shifted 2×2×2 mesh, with the ions' part from the harmonic modes at Γ. One soft mode can dominate that part in a cell, so these are medians over every cell.", "known_error": "These weren't themselves checked against measurements. In 356 oxide cells both constants were a median 2% above those of a method in VASP, whose static constant erred by about 25% against measured oxides. That one was 1.6 to 1.8 times too high for five of nine films with much La or Zr, and only 0.4 to 0.6 of the four highest measured constants, those of Nb₂O₅, SrTa₂O₆, LaLuO₃ and a bismuth borate.", "electronic_dielectric_constant": 4.33, "static_dielectric_constant": 18.1, "mean_born_charges_e": {"Hf": 5.2, "Nb": 5.86, "O": -2.45}}, "run_times": ["r²SCAN+rVV10 relaxation, perturbation theory with a field and Allen–Feldman sums in our DFT code, 6 runs (98 to 102 atoms): 680 to 848 s each on 16 vCPUs (AMD EPYC)."]}